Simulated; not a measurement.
{"formula": "YScO2Te", "space_group": "P2_1/m", "property": "lattice thermal conductivity", "of": {"temperature_K": 600}, "method": {"name": "the phonons' Boltzmann equation with three-phonon, four-phonon and isotope scattering, and wave-like tunnelling between branches, on forces from r²SCAN", "program": "The DFT code, phono3py 4.13 and FourPhonon 1.3, with our own scripts for the force constants", "known_error": "In our test of r²SCAN near 300 K on 44 crystals that are bonded in three dimensions, it lay typically 13% above single crystals' measured values and 50% above polycrystals', and one in ten was off by a factor of 2."}, "notes": ["Y and Sc are ordered here on sites with like surroundings, over which a real sample may mix them at random. The conductivity is the ordered model's. Scattering by disorder is left out, so the disordered alloy's may be several times lower, above all where it mixes unlike masses.", "The conductivity is a mean over directions, for the perfect lattice as it is at 0 K, whether or not that survives to this temperature.", "The force constants were fitted to the forces in 142 randomly displaced supercells, with Born charges found by perturbation theory with r²SCAN.", "The strongest bonds set the cubic forces' share, which says little of a loosely held atom.", "The carriers' medians are weighted by the heat that each mode carries, and that of the free path needn't be the product of the other two. These medians follow whichever modes still carry the heat, so more scattering can raise them.", "Branches are counted from the lowest at each wavevector.", "The phonons' mesh has 945 wavevectors, and a listed mode's share of the heat is that of all its equivalent wavevectors together. The modes nearest Γ also stand for the longer waves that the mesh misses, so their shares, and those of the lowest frequencies, depend on the mesh.", "Tunnelling between branches is in the conductivity, and is left out of the shares of the heat and of the medians.", "Wavevectors q are in the reciprocal axes of the conventional cell.", "The values leave out spin–orbit coupling.", "The remaining notes are on the crystal's structure and ground state.", "The gap in r²SCAN is typically 20 to 30% too narrow, by our tests."], "structure": {"cell": {"a": 6.634, "b": 3.987, "c": 7.454, "beta": 108.28}, "sites": [["Y", "2e", 0.177, 0.25, 0.4276], ["Sc", "2e", 0.1423, 0.25, 0.9147], ["O", "2e", 0.982, 0.25, 0.6309], ["O", "2e", 0.9812, 0.25, 0.1092], ["Te", "2e", 0.5409, 0.25, 0.2455]], "relaxed_in": "r²SCAN", "starting_structure": "a calculated one from the Alexandria database"}, "values": {"conductivity_W_per_m_K": 3.2, "conductivity_by_axis_W_per_m_K": {"a": 2.2, "b": 4.3, "c": 3.1}, "isotopically_pure_conductivity_W_per_m_K": 3.2, "conductivity_in_100_nm_grains_W_per_m_K": 2.6, "conductivity_by_axis_within_one_100_nm_grain_W_per_m_K": {"a": 1.6, "b": 3.6, "c": 2.5}, "frequency_below_which_heat_is_carried_in_100_nm_grains_cm-1": {"50%": 77, "90%": 389}, "percent_of_heat_by_the_lowest_three_branches_in_100_nm_grains": 54, "lattice_thermal_diffusivity_mm2_per_s": 1.5, "isochoric_heat_capacity_MJ_per_m3_K": 2.11, "heat_carriers": {"median_free_path_nm": 12, "median_speed_km_per_s": 2.6, "median_lifetime_ps": 5.0, "percent_of_heat_capacity_that_carries_half_the_heat": 1.5}, "frequency_below_which_heat_is_carried_cm-1": {"50%": 59, "90%": 298}, "percent_of_heat_by_frequency_cm-1": {"0 to 50": 44, "50 to 100": 27, "100 to 150": 12, "150 to 200": 4, "200 to 250": 2, "250 to 300": 1, "300 to 350": 1, "350 to 400": 2, "400 to 450": 2, "450 to 500": 2, "over 500": 3}, "percent_of_heat_by_branch": {"1": 24, "2": 20, "3": 18, "4": 3, "5": 4, "6": 3, "7 to 30": 27}, "modes_that_carry_the_most_heat": [{"branch": 3, "at": "q = (1/9, 0, 0)", "equivalent_wavevectors": 2, "frequency_cm-1": 31, "speed_km_per_s": 5.2, "lifetime_ps": 33, "percent_of_heat": 2.5}, {"branch": 3, "at": "q = (0, 0, 1/7)", "equivalent_wavevectors": 2, "frequency_cm-1": 39, "speed_km_per_s": 5.5, "lifetime_ps": 22, "percent_of_heat": 2.2}, {"branch": 3, "at": "q = (0, 1/15, 0)", "equivalent_wavevectors": 2, "frequency_cm-1": 31, "speed_km_per_s": 5.2, "lifetime_ps": 24, "percent_of_heat": 1.8}, {"branch": 2, "at": "q = (0, 1/15, 0)", "equivalent_wavevectors": 2, "frequency_cm-1": 21, "speed_km_per_s": 3.6, "lifetime_ps": 51, "percent_of_heat": 1.8}, {"branch": 2, "at": "q = (0, 1/15, 1/7)", "equivalent_wavevectors": 4, "frequency_cm-1": 29, "speed_km_per_s": 3.2, "lifetime_ps": 27, "percent_of_heat": 1.5}, {"branch": 3, "at": "q = (1/9, 1/15, 0)", "equivalent_wavevectors": 4, "frequency_cm-1": 37, "speed_km_per_s": 4.5, "lifetime_ps": 14, "percent_of_heat": 1.4}, {"branch": 1, "at": "q = (1/9, 0, −1/7)", "equivalent_wavevectors": 2, "frequency_cm-1": 23, "speed_km_per_s": 3.4, "lifetime_ps": 36, "percent_of_heat": 1.3}, {"branch": 1, "at": "q = (1/9, 1/15, 0)", "equivalent_wavevectors": 4, "frequency_cm-1": 25, "speed_km_per_s": 3.3, "lifetime_ps": 22, "percent_of_heat": 1.2}], "heat_capacity_weighted_anharmonic_linewidth_percent_of_frequency": 3.7, "cubic_forces_at_classical_thermal_displacements_percent_of_harmonic": 20, "four_phonon_percent_of_heat_carrying_phonons_scattering": 11, "tunnelling_percent_of_conductivity": 9}, "ground_state": {"method": "r²SCAN", "program": "dft", "energy_above_hull_meV_per_atom": 4, "magnetic_order": "none"}, "notes_on_the_results": {"notes": ["The conductivity would be 12% higher without four-phonon scattering, and 3% lower in the relaxation-time approximation.", "Our own correction for the longest sound waves, which phono3py's mesh samples poorly, gives 10% of the conductivity.", "The grains' walls are taken to scatter every phonon. The conductivity in grains includes 0.29 W/(m K) of tunnelling, which was calculated again with the walls' scattering added to the modes' widths. The values by axis within one grain include tunnelling.", "Tunnelling isn't calculated again for the mean values without four-phonon scattering and with one isotope of each element, but is held at 0.29 W/(m K).", "By the fitted force constants, the lowest optical mode at Γ is 69 cm⁻¹, moving the atoms mostly along b, with 99% of its kinetic energy on Te; and the lowest mode of the waves that double the cell, at q = (1/2, 0, 0), is 31 cm⁻¹, moving the atoms mostly along b, with 40% of its kinetic energy on Y, 22% on Sc, 22% on Te and 16% on O. Under 40 cm⁻¹ the fit can be off by tens of cm⁻¹, and can hide a weak instability. A mode can be low because its atoms are heavy, so these shares needn't show which atom is held most loosely.", "A separate calculation of its harmonic spectrum, by frozen waves, found no imaginary mode at its own wavevectors."]}, "run_times": {"this_property": ["Drawing of randomly displaced supercells: 2 s on 4 vCPUs (AMD EPYC).", "r²SCAN single point, 96 runs: from 6 s (30 atoms, 18 k-points) to 28 s (50 atoms, 24 k-points) on 16 vCPUs, summing to 19 min.", "r²SCAN single point, 50 runs: from 12 s (30 atoms, 8 k-points) to 31 s (40 atoms, 2×2×2 k-mesh) on 4 vCPUs (AMD EPYC), summing to 19 min.", "r²SCAN DFPT permittivity and Born charges with their ground state (10 atoms, 80 k-points, further k-points of its own for the field's response): 35 s on 16 vCPUs (AMD EPYC).", "phono3py and FourPhonon, phonon Boltzmann transport with three-phonon scattering and randomly sampled four-phonon processes, after a fit of force constants to given forces (10 atoms, 945 three-phonon q-points): 5.7 min on 16 vCPUs (Intel Xeon).", "Together these used 8.0 vCPU-hours."]}}